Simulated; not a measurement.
{"what": "Modifying a surface, as before an etch: added HF, on hydroxylated monoclinic ZrO₂(001), with 7.5 bridging OH per nm²", "coverage": "8 HF molecules in the cell, which is 7.5 per nm², or 2 for each (1×1) cell of the unreconstructed face", "series": "The coverage changes, through 1, 2, 4, 6 and 8 in the cell.", "method": "Plane-wave PAW DFT in our DFT code, with a smooth cutoff centred on 570 eV, a Γ-centred 2×2 mesh, a dipole correction, and Gaussian smearing of 0.02 eV, extrapolated to zero. Slabs and gases were relaxed in r²SCAN+rVV10. RPBE, rev-vdW-DF2 and HSE06 are single points on the r²SCAN+rVV10 structures and lattice, and of those only rev-vdW-DF2 has dispersion. The cell keeps the untreated lattice, so a modified layer can be strained. Energies have no zero-point, thermal or spin–orbit terms, and none is a barrier. Each slab's energy had a search for lower electronic states, spin-polarised ones included (a lighter one in HSE06). Each gas is the lowest of a few shapes, in each functional's own lowest spin, which needn't be the measured ground state.", "starting_surface": "Zr₃₂H₁₆O₇₂, over 107.3 Å². The slab was cut from the bulk crystal, with 4 trilayers, of which the lowest is held. Water was split on it, at places that were sought with the learned potential PET-MAD and ranked in r²SCAN+rVV10. Its back has the same ending, which is held too.", "search": "Basin hopping with short anneals, on the learned potentials PET-MAD-XS and PET-MAD-S (1.6), which have no spin, tried 19,368 structures, with the added atoms on the surface, in its bonds and beneath it. From the lowest, 200 more were tried on another learned potential. The lowest structures on like materials and with other added elements were also tried here, first on a learned potential. The structure shown was missed by this coverage's own search, and taken from another calculation of the same atoms. The surface's own atoms could move, but none was added or lost. A structure didn't count if a molecule had come off (but for a hydride that hydrogen bonds hold), if two like added atoms had bonded, if one lay among the held atoms, or if it stood over 6 Å above the starting top. DFT calculated 21 of them and relaxed 15, with PET-MAD-S choosing the optimiser's steps. The lowest in this cell needn't be the real surface's form, nor one that it can reach.", "known_errors": "This surface's values haven't been checked against measurements. On elemental metals, r²SCAN+rVV10 overbound 14 measured adatoms by a mean 12% of their bonds (0.41 eV), and RPBE erred by 5%. Against nine measured enthalpies of reactions among main-group gases, the bare electronic energies were off by a mean 2% (0.16 eV) in r²SCAN+rVV10, 8% in RPBE, 5% in rev-vdW-DF2 and 2% in HSE06. Against four of tungsten's fluorides, which also lack spin–orbit coupling, r²SCAN+rVV10 overbound by a mean 7% (0.9 eV). Removal energies haven't been checked against measurements, and aren't etch rates. They can jump by several eV between coverages, with how well the hole heals. Of about 1,600 whose remaining atoms another calculation also reached, a fifth were over 10% lower with the rest in its lowest known form. RPBE's removal energies can be far below the others'. In one test each on Si, TiN and HfO₂, relaxing the slabs in RPBE at its own volume raised them by 1, 5 and 19% (up to 0.65 eV), which closed under a fifth of that difference. A second search, twice as hard and from another seed, ended over 0.05 eV a cell above or below the first in 3 of 78 plain overlayers, and in 33 of 76 rebuilt layers. Those 33 differed by a median 3% of the mean reaction energy (0.04 eV), and four by over 10%. On the same structures and one k-point, VASP differed from our DFT code by a mean 0.7% in both 173 reaction energies (0.01 eV) and 100 removal energies (0.03 eV). Lower structures can still have been missed. A rebuilt layer's shift of levels depends on the structure that its search ended in, which all the methods share. In 76 such layers a second search moved it by a mean 22% (0.24 eV) in r²SCAN+rVV10, and by up to 2 eV, with a change of sign. It moved 78 plain overlayers' shifts by a mean 4%, and seven of those by 0.05 to 0.5 eV.", "lowest_structure_in_r²SCAN+rVV10": "Back bonds broken in the cell: 4 (2 of them to the starting surface's bridging OH, NHₓ or F). Added atoms that lie beneath a neighbour, other than H on N, O or a halogen: 0. Still whole: 0 of the 8 HF. Formed, and still on the surface: 4 H₂O (4 bonded to an atom of the surface).", "reaction_energies_eV (negative is downhill)": [{"reaction": "HF(g) → HF(surface, split or whole)", "mean_from_the_starting_surface": {"r²SCAN+rVV10": -1.52, "RPBE": -0.72, "rev-vdW-DF2": -1.3, "HSE06": -1.17}, "methods_on_its_sign": "they agree", "mean_from_6_to_8_in_the_cell": {"r²SCAN+rVV10": -1.39, "RPBE": -0.62, "rev-vdW-DF2": -1.17, "HSE06": -0.98}}], "taking_off_an_atom": {"about": "The energy to take one atom of the surface into the gas, alone or with ligands from within 5 Å. PET-MAD-S ranked up to 12 unlike atoms that have enough within that reach, mostly with only their own and the nearest others, and DFT relaxed what the easiest of those left behind. That had no further search, so each value is an upper bound on its reaction's energy in this cell. A lone atom was taken from a modified site. Bonds and moves are net changes, since a like atom can drop into the hole. Only these products were tried.", "from_this_surface": [{"leaves_as": "ZrF₄(g)", "its_unpaired_electrons_in_r²SCAN+rVV10": 0, "energy_eV": {"r²SCAN+rVV10": 5.84, "RPBE": 1.63, "rev-vdW-DF2": 4.71, "HSE06": 4.1}, "methods_on_the_sign": "they agree", "bonds_cut": {"Zr–F": 5, "Zr–O": 6}, "net_bonds_gained_by_the_rest": {"Zr–O": 1}, "its_ligands": "It had 1 of its 4 ligands, and took 3 from other atoms.", "atoms_tried": 3, "largest_move_of_the_rest_Å": 2.08}, {"leaves_as": "H₂O(g)", "its_unpaired_electrons_in_r²SCAN+rVV10": 0, "energy_eV": {"r²SCAN+rVV10": 1.1, "RPBE": 0.19, "rev-vdW-DF2": 0.92, "HSE06": 0.66}, "methods_on_the_sign": "they agree", "bonds_cut": {"Zr–O": 1}, "its_ligands": "It had 2 of its 2 ligands already.", "atoms_tried": 8, "largest_move_of_the_rest_Å": 0.39}]}, "the_modified_layer": {"about": "All in r²SCAN+rVV10, as means over each group. For the surface's own atoms, two numbers are the values before and after the modification. Bonds are judged by distance. A back bond joins two of the starting surface's atoms, other than H and terminal groups, and counts as broken once it's 25% longer or another atom has gone into it. ICOHP (more negative for a stronger covalent bond, and not a bond energy) and the bond order ICOBI come from our DFT code's own, still provisional projection, and compare only between bonds of the same elements. Bader's charges are left out where their basins are in doubt. Löwdin's depend on the projection, and show only trends.", "added_atoms": [{"atoms": "4 F, bonded to 1 Zr", "height_over_those_Å": 1.87, "Bader_charge_e": -0.77, "Löwdin_charge_e": -0.54, "F–Zr": {"length_Å": 2.058, "ICOHP_eV": -4.59, "ICOBI": 0.52}}, {"atoms": "4 F, bonded to 2 Zr", "height_over_those_Å": 0.5, "Bader_charge_e": -0.77, "Löwdin_charge_e": -0.45, "F–Zr": {"length_Å": 2.103, "range_Å": [2.07, 2.14], "ICOHP_eV": -3.83, "ICOBI": 0.4}}, {"atoms": "8 H, bonded to 1 O", "height_over_those_Å": 0.28, "Bader_charge_e": 0.63, "Löwdin_charge_e": 0.41, "H–O": {"length_Å": 0.976, "ICOHP_eV": -9.21, "ICOBI": 0.74}}], "lowest_and_highest_added_atom_over_the_starting_top_Å": [-2.04, 0.33], "mean_distance_to_the_nearest_like_added_atom_Å": {"F": 3.14, "H": 1.99}, "the_surface's_atoms": [{"atoms": "4 O, bonded to 1 H of the added atoms", "rise_Å": 0.61, "Bader_charge_e": [-1.28, -1.26], "change_of_Löwdin_charge_e": 0.04, "back_bonds_an_atom": {"before": 2.0, "kept": 1.5, "broken": 0.5}, "kept_back_bonds": {"to": "Zr", "length_Å": [2.06, 2.238], "ICOHP_eV": [-5.42, -3.33], "ICOBI": [0.763, 0.409]}}, {"atoms": "2 O, bonded to 2 H of the added atoms", "rise_Å": 0.89, "Bader_charge_e": [-1.25, -1.23], "change_of_Löwdin_charge_e": 0.03, "back_bonds_an_atom": {"before": 2.0, "kept": 1.0, "broken": 1.0}, "kept_back_bonds": {"to": "Zr", "length_Å": [2.019, 2.39], "ICOHP_eV": [-5.86, -2.37], "ICOBI": [0.822, 0.309]}}, {"atoms": "6 Zr, bonded to 1 F of the added atoms", "rise_Å": -0.09, "Bader_charge_e": [2.67, 2.73], "change_of_Löwdin_charge_e": 0.04, "back_bonds_an_atom": {"before": 6.7, "kept": 6.7}, "kept_back_bonds": {"to": "O", "length_Å": [2.157, 2.186], "ICOHP_eV": [-4.14, -3.82], "ICOBI": [0.548, 0.481]}}, {"atoms": "2 Zr, bonded to 3 F of the added atoms", "rise_Å": -0.04, "Bader_charge_e": [2.65, 2.77], "change_of_Löwdin_charge_e": 0.12, "back_bonds_an_atom": {"before": 6.0, "kept": 4.0, "broken": 2.0}, "kept_back_bonds": {"to": "O", "length_Å": [2.131, 2.126], "ICOHP_eV": [-4.26, -4.3], "ICOBI": [0.551, 0.548]}}], "broken_back_bonds_in_the_cell": 4}, "levels_eV": {"about": "The edges are the highest filled and lowest empty levels on the mesh, from the vacuum over the top face. The whole slab's are often states of its untreated back, so the upper half's take only levels with a third or more of their weight above about the starting slab's middle, and can jump by 1 eV or more as a level crosses that share. They are a thin slab's, which may be surface states, and aren't the bulk's ionisation energy or electron affinity.", "edges": {"r²SCAN+rVV10": {"before": {"whole_slab": [-7.09, -2.69], "upper_half": [-7.09, -2.69]}, "after": {"whole_slab": [-6.93, -2.6], "upper_half": [-7.0, -2.6]}}, "HSE06": {"before": {"whole_slab": [-7.84, -2.32], "upper_half": [-7.84, -2.32]}, "after": {"whole_slab": [-7.68, -2.24], "upper_half": [-7.69, -2.24]}}}, "rise_of_the_vacuum_level_over_the_held_atoms'_potential": {"r²SCAN+rVV10": -0.18, "RPBE": -0.14, "rev-vdW-DF2": -0.2, "HSE06": -0.17}}, "other_structures": {"others_that_r²SCAN+rVV10_relaxed_to_within_0.01_to_0.2_eV_a_cell": 3, "some_with_other_sites_or_bonds (which needn't be the next lowest)": [{"r²SCAN+rVV10_energy_above_this_one_eV_a_cell": 2.66, "added_atoms": "4 F bonded to 1 Zr; 4 H bonded to 1 F; 4 H bonded to 1 O; 2 F bonded to 1 H; 2 F bonded to 1 H and 1 Zr. Broken bonds of the surface's own: 0."}]}, "structure": {"about": "Relaxed in r²SCAN+rVV10, in Cartesian Å, and without its 64 deepest atoms.", "cell": [[10.255, 0.0, 0.0], [0.0, 10.464, 0.0], [0.0, 0.0, 31.0]], "added": ["H 5.60 1.87 13.88", "H 0.48 1.87 13.88", "H 0.09 7.53 13.77", "H 5.22 7.53 13.77", "H 2.36 6.63 13.72", "H 7.49 6.63 13.72", "F 9.75 5.96 13.72", "F 4.63 5.96 13.72", "F 9.93 0.35 13.68", "F 4.81 0.35 13.68", "H 4.93 3.21 13.54", "H 10.06 3.21 13.54", "F 2.44 1.22 12.80", "F 7.56 1.22 12.80", "F 0.75 9.91 11.51", "F 5.88 9.91 11.51"], "others": ["H 2.79 3.81 13.83", "H 7.92 3.81 13.83", "H 0.22 9.12 13.80", "H 5.35 9.12 13.80", "H 2.73 9.17 13.76", "H 7.86 9.17 13.76", "O 5.81 2.81 13.68", "O 0.68 2.81 13.68", "O 0.71 8.28 13.65", "O 5.83 8.28 13.65", "O 3.15 3.76 12.93", "O 8.27 3.76 12.93", "O 3.05 9.04 12.86", "O 8.18 9.04 12.86", "O 2.27 6.42 12.79", "O 7.40 6.42 12.79", "H 1.23 5.23 12.39", "H 6.36 5.23 12.38", "Zr 9.07 5.48 11.84", "Zr 3.94 5.48 11.84", "Zr 9.08 0.21 11.81", "Zr 3.95 0.21 11.81", "O 0.75 4.64 11.75", "O 5.88 4.64 11.75", "Zr 1.72 2.79 11.52", "Zr 6.85 2.79 11.52", "Zr 1.71 8.04 11.47", "Zr 6.84 8.04 11.47", "O 10.18 1.86 11.25", "O 5.05 1.86 11.25", "O 10.16 7.14 11.23", "O 5.03 7.14 11.23", "O 8.44 3.99 10.46", "O 3.31 3.99 10.46", "O 3.31 9.23 10.42", "O 8.44 9.23 10.42", "O 7.89 6.52 10.30", "O 2.76 6.52 10.30", "O 2.78 1.28 10.29", "O 7.91 1.28 10.29", "O 1.04 3.35 9.49", "O 6.16 3.35 9.49", "O 1.06 8.56 9.42", "O 6.18 8.56 9.42", "Zr 4.36 2.42 9.27", "Zr 9.48 2.42 9.27", "Zr 9.49 7.65 9.25", "Zr 4.36 7.65 9.25", "Zr 2.11 4.98 8.88", "Zr 7.24 4.98 8.88", "Zr 2.12 10.23 8.85", "Zr 7.24 10.23 8.85", "O 0.34 6.01 8.63", "O 5.47 6.01 8.63", "O 5.48 0.80 8.62", "O 0.35 0.80 8.62"]}, "second_search": {"method": "A random sample of series was searched again, twice as hard and from another seed, with the same DFT.", "lowest_structure_in_r²SCAN+rVV10": "Back bonds broken in the cell: 4 (2 of them to the starting surface's bridging OH, NHₓ or F). Added atoms that lie beneath a neighbour, other than H on N, O or a halogen: 0. Still whole: 0 of the 8 HF. Formed, and still on the surface: 4 H₂O (4 bonded to an atom of the surface).", "mean_energy_of HF(g) → HF(surface, split or whole), eV": {"r²SCAN+rVV10": -1.52, "RPBE": -0.72, "rev-vdW-DF2": -1.3}, "rise_of_the_vacuum_level_eV": {"r²SCAN+rVV10": -0.22, "RPBE": -0.18, "rev-vdW-DF2": -0.23}}, "beyond_DFT": {"method": "The RPA is exact exchange and the random-phase approximation's correlation on PBEsol's orbitals, in our DFT code, as single points without spin on the r²SCAN+rVV10 structures, and rSE adds renormalised single excitations. The slabs have one shifted k-point, or 2×2 where that needed a large correction, and 10 Å or more of vacuum, and the response a cutoff of 200 eV, with our DFT code's own corrections for the mesh and that cutoff. A 2×2 mesh moved three such energies by at most 2%, and six with large corrections by 1 to 22% (about 0.02 eV at most). 400 eV moved three on Si(100) by about 1%. These values haven't been checked against measurements.", "k_mesh": "1×1", "reaction": "HF(g) → HF(surface, split or whole)", "mean_from_the_starting_surface_eV": {"RPA": -1.27, "RPA+rSE": -1.5}, "doubts": ["rSE may overbind on a metal with an empty d shell: against 13 measured adsorptions on TiO₂ it did so by a mean 29% (0.23 eV), where the plain RPA erred by 8%."]}, "run_times": ["r²SCAN+rVV10 relaxation of the starting surface in our DFT code, with other functionals' single points (120 atoms): 1,897 s on 16 vCPUs (Intel Xeon).", "r²SCAN+rVV10 relaxations of a gas in our DFT code, with other functionals' single points, 3 runs (2 to 5 atoms): 324 to 1,851 s each on 8 vCPUs (AMD EPYC, Intel Xeon).", "relaxations with the treatment undone, on the learned potential PET-MAD-S (1.6): 122 s on 16 vCPUs (AMD EPYC).", "HSE06 single points in our DFT code, from r²SCAN+rVV10's states (120 atoms): 1,622 s on 32 vCPUs (AMD EPYC 9755).", "basin hopping on the learned potentials PET-MAD-XS and PET-MAD-S (1.6), 4 runs (136 atoms): 4,205 to 8,171 s each on 16 vCPUs (AMD EPYC, Intel Xeon).", "random changes to structures, with no calculation, 2 runs: 8 to 13 s each on 4 vCPUs (AMD EPYC, Intel Xeon).", "relaxations with a learned potential, and not DFT, 4 runs (136 atoms): 2 to 37 s each on one shared H100.", "r²SCAN+rVV10 relaxations of a coverage's candidates in our DFT code, with other functionals' single points, 3 runs (136 atoms): 1,366 to 5,071 s each on 16 vCPUs (Intel Xeon, Intel Xeon Platinum 8488C).", "r²SCAN+rVV10 relaxations of the surfaces that products leave behind, in our DFT code, with other functionals' single points (133 atoms): 2,704 s on 16 vCPUs (AMD EPYC 9755).", "HSE06 single points in our DFT code, from r²SCAN+rVV10's states (133 atoms): 103 s on one H100.", "the RPA on PBEsol's orbitals, in our DFT code, 2 runs (120 to 136 atoms): 44 to 54 s each on one H100.", "the RPA on PBEsol's orbitals, in our DFT code (2 atoms): 10 s on one H200."]}